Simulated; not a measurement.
{"formula": "Cs2KInSb2", "space_group": "Ibam", "property": "electric field gradients and quadrupole couplings", "method": {"name": "r²SCAN+rVV10", "program": "dft", "known_error": "In our tests on 74 crystals, 83 quadrupole couplings of various elements lay typically 10% from the measured ones, and within 25% four times in five, though small ones can be far off."}, "notes": ["The gradients are for atoms at rest. Vzz is the tensor's principal value of largest size. A coupling is the size of eQVzz/h, for the isotope's tabulated quadrupole moment Q (Stone, IAEA, INDC(NDS)-0833, 2021).", "Spin–orbit coupling is left out, which can move the gradients at and beside In and Sb. In our tests it moved some heavy elements' by next to nothing, and Bi's in Bi₂Se₃ by over half.", "The remaining notes are on the crystal's structure and ground state.", "The gap in r²SCAN+rVV10 is typically 20 to 30% too narrow, by our tests.", "With spin–orbit coupling a gap in r²SCAN+rVV10 is usually too narrow, so it needn't be nearer the real one than the gap without."], "caution": "Some of these results are doubtful; see the notes after them.", "values": {"sites": {"Cs": {"Vzz_1e21_V_per_m2": -6.95, "asymmetry": 0.37, "isotope": "133Cs", "quadrupole_coupling_size_MHz": 0.576, "highest_NQR_line_MHz": 0.122}, "K": {"Vzz_1e21_V_per_m2": 2.25, "asymmetry": 0.8, "isotope": "39K", "quadrupole_coupling_size_MHz": 3.29, "highest_NQR_line_MHz": 1.81}, "In": {"Vzz_1e21_V_per_m2": -0.6, "asymmetry": 0.77, "isotope": "115In", "quadrupole_coupling_size_MHz": 11.1, "highest_NQR_line_MHz": 1.76}, "Sb": {"Vzz_1e21_V_per_m2": -26.1, "asymmetry": 0.16, "Vzz_axis": "at 88° to its shortest bond (to In)", "isotope": "121Sb", "quadrupole_coupling_size_MHz": 342, "highest_NQR_line_MHz": 102}}}, "structure": {"cell": {"a": 7.949, "b": 16.769, "c": 7.561}, "sites": [["Cs", "8j", 0.2542, 0.3292, 0], ["K", "4a", 0, 0, 0.25], ["In", "4b", 0.5, 0, 0.25], ["Sb", "8j", 0.1963, 0.5955, 0]], "relaxed_in": "r²SCAN+rVV10", "starting_structure": "a calculated one from the Open Quantum Materials Database"}, "ground_state": {"method": "r²SCAN+rVV10", "program": "dft", "energy_above_hull_meV_per_atom": 0, "magnetic_order": "none"}, "notes_on_the_results": {"notes": ["By Löwdin's projections, Sb's p orbital along the axis of Vzz holds 1.53 electrons, and the two across it 1.20 each on average. These counts move charge from anions to cations, so they compare only between sites with like neighbours, and to about 0.03 electron. In our tests such counts followed large changes of a gradient, but not always those of about 10%.", "Where the asymmetry is near 1, Vzz's sign and axis say little."]}, "run_times": {"this_property": ["r²SCAN+rVV10 single point with electric field gradients (12 atoms, 75 k-points): 27 s on 4 vCPUs (AMD EPYC).", "r²SCAN+rVV10 single point (12 atoms, 75 k-points): 27 s on 4 vCPUs (AMD EPYC).", "Together these used 3.6 vCPU-minutes."]}}